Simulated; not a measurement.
{"formula": "Ca3MgN2", "space_group": "C2/m", "property": "plasma frequency and Fermi velocity", "method": {"name": "r²SCAN+rVV10", "program": "The DFT code and BoltzTraP2 26.3.1", "known_error": "In our tests on 28 metals, its plasma frequencies missed the measured ones by 13% in the median and were mostly too high, most of all in the magnets Fe and FeSn, at 1.7 and 2.6 times the measured."}, "notes": ["BoltzTraP2 interpolated the bands from 574 irreducible k-points. The sums over the Fermi surface are at 300 K, without spin–orbit coupling. The plasma frequency is Drude's, unscreened. All electrons are taken to have one mean free path λ, which isn't calculated. Correlations that make electrons heavier are left out."], "structure": {"cell": {"a": 15.189, "b": 3.485, "c": 11.941, "beta": 124.16}, "sites": [["Ca", "4i", 0.1426, 0, 0.2167], ["Ca", "4i", 0.3519, 0, 0.5226], ["Ca", "4i", 0.3543, 0, 0.0429], ["Mg", "4i", 0.1839, 0, 0.7449], ["N", "4i", 0.2449, 0, 0.124], ["N", "4i", 0.2528, 0, 0.63]], "relaxed_in": "r²SCAN+rVV10", "starting_structure": "a calculated one from the Alexandria database"}, "values": {"plasma_frequency_eV": 2.45, "rms_fermi_velocity_1e5_m_per_s": 4.46, "resistivity_times_mean_free_path_1e-16_ohm_m2": 37.6, "lowest_plasma_frequency_eV": 0.94, "highest_plasma_frequency_eV": 3.4, "resistivity_times_mean_free_path_along_best_axis_1e-16_ohm_m2": 19.7, "resistivity_times_mean_free_path_along_worst_axis_1e-16_ohm_m2": 232}, "ground_state": {"method": "r²SCAN+rVV10", "program": "dft", "energy_above_hull_meV_per_atom": 60, "magnetic_order": "none"}, "notes_on_the_results": {"notes": ["The plasma frequency is 3.40 eV along b, 2.35 at 7° from c and 0.94 at 7° from the normal to the bc plane, with a root mean square of 2.45. On their own k-mesh, these sums have 0.25 states per eV and atom at the Fermi level.", "The resistivity times λ is 19.7 × 10⁻¹⁶ Ω m² along b, 40.3 at 5° from c and 232 at 5° from the normal to the bc plane, with a harmonic mean of 37.6."]}, "run_times": {"this_property": ["r²SCAN+rVV10 single point with band energies, 5 runs (12 atoms, 225 k-points): from 10 s (bands at 88 k-points) to 21 s (bands at 574 k-points) on 16 vCPUs (AMD EPYC), summing to 72 s.", "BoltzTraP2, band interpolation and Boltzmann transport, 3 runs (12 atoms, 4 bands): from 3 s (88 irreducible k-points) to 4 s (574 irreducible k-points) on 4 vCPUs (AMD EPYC), summing to 10 s.", "Together these used 20 vCPU-minutes."]}}